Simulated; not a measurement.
{"formula": "ScNi2Zn", "space_group": "Fm-3m", "property": "plasma frequency and Fermi velocity", "method": {"name": "r²SCAN", "program": "The DFT code and BoltzTraP2 26.3.1", "known_error": "In our tests on 28 metals, its plasma frequencies missed the measured ones by 13% in the median and were mostly too high, most of all in the magnets Fe and FeSn, at 1.7 and 2.6 times the measured."}, "notes": ["BoltzTraP2 interpolated the bands from 145 irreducible k-points. The sums over the Fermi surface are at 300 K, without spin–orbit coupling. The plasma frequency is Drude's, unscreened. All electrons are taken to have one mean free path λ, which isn't calculated. Correlations that make electrons heavier are left out."], "structure": {"cell": {"a": 5.979}, "sites": [["Sc", "4a", 0, 0, 0], ["Ni", "8c", 0.25, 0.25, 0.25], ["Zn", "4b", 0.5, 0.5, 0.5]], "relaxed_in": "r²SCAN", "starting_structure": "a calculated one from the Materials Project"}, "values": {"plasma_frequency_eV": 6.14, "rms_fermi_velocity_1e5_m_per_s": 5.37, "resistivity_times_mean_free_path_1e-16_ohm_m2": 7.25}, "ground_state": {"method": "r²SCAN", "program": "dft", "energy_above_hull_meV_per_atom": 48, "magnetic_order": "none"}, "notes_on_the_results": {"notes": ["On their own k-mesh, these sums have 0.67 states per eV and atom at the Fermi level."]}, "run_times": {"this_property": ["r²SCAN single point with band energies, 3 runs (4 atoms, 9×9×9 k-mesh): from 5 s (bands at 56 k-points) to 10 s (bands at 320 k-points) on 4 vCPUs (AMD EPYC), summing to 22 s.", "BoltzTraP2, band interpolation and Boltzmann transport, 2 runs (4 atoms, 3 bands): 8 s (56 irreducible k-points) and 8 s (145 irreducible k-points) on 4 vCPUs (AMD EPYC).", "Together these used 2.5 vCPU-minutes."]}}